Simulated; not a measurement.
{"material": "amorphous C₆₄H₃₆ at 1.997 g/cm³", "family": "covalent amorphous films", "design": {"base": "C", "second": "H", "second_percent": 36, "third": null, "third_percent": 0, "fourth": null, "fourth_percent": 0, "packing": 76}, "nominal_atomic_percent": {"C": 64.0, "H": 36.0}, "method": "One cell of this glass, which learned potentials quenched from the melt and DFT then relaxed. One cell's values scatter about the glass's. Springs hindered gas molecules from forming while it was hot, and where there is Si they also hinder any O from bonding to C or H. The density is an input. So fast a quench leaves far more dangling bonds than a real film has, and the composition may really crystallise or unmix. VASP then calculated the cells in r²SCAN+rVV10 at one k-point, without spin. A cell counts as relaxed if no force is over 0.15 eV/Å. A learned potential proposes how the ions follow a strain or a field, and directions in which it slides are pinned. That can leave one cell's modulus a fifth too high. The moduli are Voigt's averages, an upper bound. Neighbours are counted within 0.4 Å of the sum of their covalent radii but not across four-membered rings, and their means are over the atoms other than hydrogen. The mean bond length averages each kind of bond's median, and leaves out bonds to hydrogen. The formation energy is from the elements' crystals and molecules, whose runs had their own cutoff and k-meshes, with no correction. The electrons' responses are plain r²SCAN's. The spectrum is of independent electrons on a finer mesh, with the empty bands raised by HSE06's shift. The index is at 633 nm, from ε∞ in a finite field, with that spectrum's dispersion. A defect's absorption can pull a cell's index below √ε∞.", "check_against_measurements": {"summary": "Against measurements on deposited films, at their measured densities, this method's mean error, and its root-mean-square error in a change, were: Young's modulus 15% high and 31% (9 cases, and 4 with no value); index 31% high and 76% (10 cases, and 7 with no value); dielectric constant κ 4% low and 23% (13 cases, and 1 with no value). Over amorphous materials of all sorts, they were 1% high and 2% for 50 bond lengths, and 1% high and 13% for 53 coordination numbers. The index did no better than predicting no change. No formation energy or thermal conductivity was compared.", "properties": {"Young's modulus": {"bar": "missed, with an error in a change of 31%, against a bar of 22% and 143% for predicting no change", "least_change_taken_as_resolved": "37%"}, "dielectric constant κ": {"bar": "missed, with an error in a change of 23%, against a bar of 15% and 40% for predicting no change", "least_change_taken_as_resolved": "27%"}, "mean bond length": {"bar": "missed, with an error in a change of 2.7% among films, against a bar of 2% and 22% for predicting no change", "least_change_taken_as_resolved": "4%"}, "mean coordination number": {"bar": "missed, with an error in a change of 13% (15% among films), against a bar of 10% and 69% for predicting no change", "least_change_taken_as_resolved": "17%"}}, "failed": {"refractive index": "an error in a change of 76%, against a bar of 3.5% and 18% for predicting no change"}}, "atoms_in_the_cell": {"C": 85, "H": 48}, "density_g_per_cm3": 1.997, "youngs_modulus_gpa": 174.199, "mean_coordination": 3.435, "mean_bond_length_angstrom": 1.477, "formation_energy_ev_per_atom": 0.232, "pressure_gpa": 8.103, "bulk_modulus_gpa": 125.925, "shear_modulus_gpa": 68.612, "hse06_gap_between_levels_at_gamma_ev": 0.391, "failures": ["It gave no response to a field. Its gap in r²SCAN is under 0.25 eV, which is too narrow for a finite field."], "structure_from_the_learned_potential": {"cubic_cell_side_angstrom": 9.616, "positions_angstrom": {"C": [[7.185, 3.648, 5.708], [4.963, 4.466, 5.328], [6.712, 4.66, 0.585], [1.034, 8.232, 0.76], [0.334, 5.026, 3.759], [5.494, 2.613, 1.489], [7.713, 4.619, 7.971], [5.513, 9.312, 6.998], [7.913, 2.356, 1.336], [6.596, 1.678, 1.294], [1.755, 6.131, 8.29], [3.16, 2.577, 1.929], [9.139, 0.359, 1.95], [4.432, 0.864, 2.92], [4.395, 2.019, 2.102], [8.65, 1.942, 6.78], [0.073, 0.039, 4.298], [7.506, 1.011, 6.43], [3.458, 4.057, 5.151], [0.324, 6.011, 4.802], [6.991, 5.49, 8.959], [1.778, 4.239, 1.053], [5.986, 0.224, 4.73], [5.424, 3.884, 0.86], [9.327, 9.426, 8.612], [3.755, 8.752, 5.332], [9.05, 7.854, 5.94], [3.166, 1.471, 7.712], [8.545, 3.101, 5.741], [2.7, 4.616, 3.955], [7.34, 0.493, 5.177], [3.14, 5.73, 3.189], [3.968, 5.804, 0.105], [0.33, 7.121, 6.832], [6.762, 4.305, 6.847], [9.009, 4.28, 1.601], [8.653, 2.249, 8.267], [2.766, 0.179, 8.415], [0.621, 3.504, 1.483], [4.169, 4.444, 0.676], [8.921, 1.323, 0.889], [2.234, 5.743, 6.802], [3.292, 0.143, 3.185], [5.005, 8.591, 8.209], [4.577, 7.645, 3.095], [0.515, 8.926, 5.462], [1.374, 4.141, 3.638], [0.271, 8.682, 1.928], [7.603, 5.505, 3.299], [2.65, 4.306, 6.485], [4.442, 1.474, 8.608], [4.348, 6.287, 3.546], [4.17, 9.613, 8.988], [1.637, 5.625, 0.989], [1.035, 6.185, 6.041], [5.079, 9.295, 5.713], [5.763, 1.762, 8.069], [7.602, 6.392, 4.334], [2.165, 6.456, 2.186], [2.536, 6.311, 9.612], [6.142, 7.995, 9.127], [2.333, 7.52, 0.974], [9.035, 1.084, 9.143], [0.799, 7.279, 8.104], [0.979, 2.911, 2.843], [3.502, 8.476, 3.853], [5.068, 5.936, 4.789], [0.453, 8.298, 9.095], [8.03, 0.428, 2.852], [6.693, 0.534, 2.34], [8.817, 6.854, 4.877], [8.274, 3.454, 8.772], [5.696, 0.519, 3.42], [5.434, 4.637, 6.728], [6.357, 6.701, 5.061], [6.369, 0.846, 7.284], [8.812, 4.943, 2.808], [2.065, 2.013, 2.557], [8.351, 0.381, 4.17], [3.036, 3.737, 1.137], [6.831, 6.778, 8.605], [6.011, 3.442, 4.82], [0.751, 0.022, 3.02], [7.97, 3.741, 0.646], [2.051, 0.684, 2.904]], "H": [[3.433, 2.964, 5.041], [8.158, 8.322, 6.329], [8.981, 9.314, 7.606], [6.19, 3.401, 3.749], [3.377, 1.413, 6.65], [7.345, 7.004, 7.678], [5.72, 7.833, 0.5], [4.346, 7.774, 7.906], [3.071, 6.408, 6.562], [2.382, 8.975, 7.818], [4.517, 6.473, 0.771], [0.609, 5.94, 0.804], [2.577, 7.913, 3.811], [3.505, 7.902, 5.958], [6.644, 5.14, 2.984], [4.235, 9.441, 0.447], [3.135, 8.247, 1.016], [6.152, 7.755, 4.988], [1.392, 8.344, 5.211], [4.414, 6.421, 5.531], [6.194, 2.722, 8.251], [2.481, 2.286, 7.909], [9.259, 3.882, 6.007], [6.754, 5.385, 1.391], [4.858, 5.155, 7.464], [6.467, 1.228, 0.302], [9.281, 7.876, 2.368], [6.499, 9.225, 1.77], [4.478, 5.926, 8.775], [6.567, 6.574, 6.116], [8.531, 5.193, 7.507], [5.584, 7.98, 3.279], [1.747, 3.695, 6.437], [9.606, 1.463, 6.56], [5.588, 2.458, 5.068], [1.119, 5.248, 8.496], [0.807, 9.516, 6.335], [4.381, 7.785, 2.041], [8.069, 2.523, 2.406], [0.135, 2.405, 3.299], [6.912, 8.766, 9.231], [8.85, 2.689, 4.789], [1.342, 6.775, 2.815], [3.008, 9.497, 5.61], [4.218, 2.115, 9.439], [2.056, 0.401, 9.201], [0.472, 2.654, 0.8], [3.262, 3.903, 7.288]]}}, "structure_relaxed_by_dft": {"cubic_cell_side_angstrom": 9.616, "positions_angstrom": {"C": [[7.173, 3.647, 5.727], [4.942, 4.475, 5.344], [6.752, 4.671, 0.614], [1.004, 8.177, 0.762], [0.293, 5.021, 3.829], [5.574, 2.595, 1.468], [7.745, 4.636, 7.988], [5.489, 9.339, 6.956], [8.015, 2.381, 1.375], [6.713, 1.67, 1.274], [1.762, 6.154, 8.264], [3.228, 2.589, 1.97], [9.253, 0.358, 1.996], [4.485, 0.802, 2.82], [4.462, 1.989, 2.066], [8.635, 1.948, 6.796], [0.129, 0.143, 4.326], [7.502, 1.025, 6.426], [3.435, 4.053, 5.192], [0.284, 6.0, 4.853], [7.026, 5.515, 8.982], [1.762, 4.179, 1.025], [6.011, 0.259, 4.682], [5.48, 3.864, 0.864], [9.241, 9.428, 8.636], [3.771, 8.777, 5.243], [8.994, 7.855, 5.944], [3.139, 1.49, 7.69], [8.545, 3.105, 5.769], [2.655, 4.625, 4.007], [7.355, 0.538, 5.161], [3.085, 5.718, 3.209], [3.979, 5.773, 0.082], [0.323, 7.168, 6.825], [6.768, 4.315, 6.867], [9.038, 4.37, 1.682], [8.642, 2.243, 8.289], [2.728, 0.184, 8.359], [0.71, 3.697, 1.712], [4.188, 4.408, 0.67], [9.178, 1.435, 0.934], [2.243, 5.793, 6.797], [3.341, 0.1, 3.066], [4.979, 8.594, 8.16], [4.593, 7.588, 3.002], [0.526, 9.01, 5.472], [1.33, 4.119, 3.738], [0.264, 8.625, 1.944], [7.525, 5.43, 3.421], [2.661, 4.347, 6.526], [4.412, 1.477, 8.598], [4.338, 6.228, 3.481], [4.129, 9.608, 8.948], [1.634, 5.588, 0.909], [1.007, 6.203, 6.055], [5.076, 9.344, 5.662], [5.747, 1.772, 8.072], [7.53, 6.382, 4.411], [2.107, 6.393, 2.165], [2.541, 6.293, 9.58], [6.125, 8.02, 9.093], [2.31, 7.468, 0.978], [9.0, 1.066, 9.128], [0.799, 7.322, 8.1], [0.992, 2.877, 2.898], [3.54, 8.442, 3.763], [4.997, 5.953, 4.78], [0.416, 8.272, 9.117], [8.086, 0.39, 2.85], [6.769, 0.482, 2.289], [8.75, 6.851, 4.921], [8.317, 3.471, 8.802], [5.754, 0.462, 3.355], [5.449, 4.689, 6.729], [6.26, 6.752, 5.07], [6.34, 0.874, 7.26], [8.757, 4.951, 2.901], [2.112, 2.018, 2.593], [8.383, 0.461, 4.171], [3.089, 3.717, 1.168], [6.852, 6.801, 8.611], [5.97, 3.413, 4.866], [0.764, 0.049, 2.991], [8.047, 3.763, 0.685], [2.09, 0.675, 2.85]], "H": [[3.408, 2.95, 5.097], [8.121, 8.344, 6.351], [8.969, 9.314, 7.602], [6.136, 3.314, 3.795], [3.351, 1.441, 6.622], [7.373, 7.014, 7.68], [5.692, 7.867, 0.465], [4.327, 7.765, 7.857], [3.066, 6.473, 6.545], [2.351, 8.993, 7.733], [4.545, 6.444, 0.727], [0.597, 5.89, 0.727], [2.601, 7.892, 3.735], [3.491, 7.958, 5.906], [6.572, 5.04, 3.106], [4.191, 9.411, 0.404], [3.08, 8.232, 1.064], [6.068, 7.792, 4.866], [1.425, 8.441, 5.28], [4.296, 6.393, 5.492], [6.193, 2.715, 8.315], [2.458, 2.312, 7.89], [9.246, 3.894, 6.051], [6.771, 5.395, 1.433], [4.939, 5.349, 7.403], [6.6, 1.241, 0.269], [9.269, 7.833, 2.395], [6.592, 9.189, 1.689], [4.475, 5.87, 8.743], [6.414, 6.739, 6.149], [8.568, 5.199, 7.519], [5.614, 7.901, 3.165], [1.752, 3.733, 6.537], [9.603, 1.485, 6.591], [5.513, 2.461, 5.185], [1.123, 5.267, 8.449], [0.669, 9.569, 6.394], [4.407, 7.728, 1.945], [8.128, 2.557, 2.446], [0.148, 2.338, 3.306], [6.871, 8.819, 9.195], [8.87, 2.707, 4.816], [1.273, 6.721, 2.775], [3.029, 9.554, 5.472], [4.176, 2.102, 9.442], [2.008, 0.388, 9.143], [0.508, 1.983, 0.925], [3.304, 3.984, 7.338]]}}, "run_times": ["melt and quenches on learned NEPs in LAMMPS, and an anneal on PET-MAD-S 1.6, 6 runs (133 to 134 atoms): 9,859 to 14,069 s each on 4 vCPUs (AMD EPYC).", "r²SCAN+rVV10 relaxation in VASP, 5 runs (133 to 134 atoms): 375 to 841 s each on 16 vCPUs (AMD EPYC, Intel Xeon).", "r²SCAN response to a field in VASP, with no result, 2 runs: 50 to 346 s each on 16 vCPUs (AMD EPYC, Intel Xeon).", "r²SCAN+rVV10 elastic constants in VASP, 5 runs (133 to 134 atoms): 751 to 1,592 s each on 16 vCPUs (AMD EPYC, Intel Xeon).", "HSE06 levels in VASP, 3 runs (133 to 134 atoms): 65 to 921 s each on 16 vCPUs (AMD EPYC, Intel Xeon).", "r²SCAN optical spectrum in VASP, 3 runs (133 to 134 atoms): 309 to 435 s each on 16 vCPUs (AMD EPYC).", "r²SCAN response to a field in VASP (134 atoms): 2,471 s on 16 vCPUs (AMD EPYC).", "a step, with no result: 3,736 s on 16 vCPUs (Intel Xeon)."]}